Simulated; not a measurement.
{"step": "SiHN(C(CH3)(NCH(CH3)2))(CH(CH3)2)* → SiN(C(CH3)(NCH(CH3)2))(CH(CH3)2)* + H*", "face": "NiSi₂(111)", "about": "Part of a network of reactions for the thermal atomic layer deposition of NiSi2 on itself. The slab was cut from the crystal at rev-vdW-DF2's lattice (a = 5.437 Å), and is 10.9 Å thick, with its lowest 50% of atoms held and Si outermost. In rev-vdW-DF2 it had the lowest surface energy of 18 endings of 9 low-index faces that aren't polar, each in its smallest cell, at chemical potentials midway between those of the film's equilibria with its two neighbouring solids. In rev-vdW-DF2's tests of this slab with Cl, CO and an adatom, a finer k-mesh than the energies' moved an energy of adsorption by up to 0.02 eV (2.5%), a wider cell (where the site was the same) by 0.009 eV (1.1%), and more held layers by 0.01 eV (1.2%), where the percentages are of those energies' mean size.", "method": "Plane-wave PAW DFT in our DFT code. rev-vdW-DF2 made the structures and vibrations, from starts that learned potentials proposed, and r²SCAN+rVV10, optB88-vdW and RPBE are single points on those structures. optB88-vdW is close kin to rev-vdW-DF2, so their agreement shows little, and RPBE has no dispersion, so it binds large fragments too weakly. A star marks what is adsorbed. Each fragment is alone in its cell on a clean face, where a film that grows is crowded and rough. Energies are electronic, with no zero-point energy unless they say so. The slab is Ni48Si96, with its lowest 72 atoms held, in a cell of 1.54 nm² by 30 Å, with a dipole correction. Its k-mesh is 2×2 shifted for structures and 2×2 shifted for energies, which are extrapolated from a Gaussian smearing of 0.2 eV. Each energy had a search for lower electronic states. rev-vdW-DF2's also tested for a magnet, and the other methods have spin only where it found one. Wavenumbers are with the slab held still, so by the reduced mass the stretch of a bond to one of its atoms is too low, by up to about half where that atom is much the lighter. Reactants and products are each at their lowest found, and apart, from runs that aren't among those timed here. Atoms count as bonded within 1.22 times the sum of their covalent radii plus 0.1 Å, and hollows of different stacking aren't told apart.", "search": "The learned potential PET-MAD began 18 scans and 40 guesses with the bonds half made, and refined the lowest, which it also tried at 24 other places. Another learned potential climbed from 32 copies of the lowest tops. DFT tried 3 of the lowest paths, and a lower one may exist. Moves between sites and conformers are taken to be faster than the step. One calculator jumped between all these structures, which is the likely cause of any warning on its trajectory's energy.", "known_errors": ["Against 15 barriers of small molecules on Ru, Rh, Ir and NiAl, derived from measurements (three are those of functionals that match molecular beams, one of them RPBE), the mean absolute error was 0.41 eV (46% of the mean size) in rev-vdW-DF2, 0.50 (55%) in r²SCAN+rVV10, 0.35 (39%) in optB88-vdW and 0.16 (18%) in RPBE. On average rev-vdW-DF2 put the 7 from the gas 0.56 eV (77%) too low, the 5 splittings on the surface 0.29 eV (31%) too low and the 3 recombinations 0.28 eV (22%) too high. In rev-vdW-DF2, 29 differences between them of over 0.2 eV (0.87 on average) were 58% off, and 86% had the right sign. So rev-vdW-DF2 missed our pass mark (0.2 eV and 25%, with differences under 50% off and 85% right in sign). RPBE met it. Trends between faces are barely tested. No measured case had a halogen, a precursor or a large ligand, or was on Mo or a silicide.", "A random 162 steps were searched again on PET-MAD alone, about three times as hard and from another seed. In rev-vdW-DF2 its top was over 0.1 eV lower (about 14% of a typical barrier) in 24, and that much higher in 11. Only 10 of the lower ones were converged saddles that lead to the products, and those were at most 0.5 eV lower.", "As a test of the program alone, VASP made r²SCAN+rVV10 single points on the same structures for 1099 steps of smaller fragments without spin. Its barriers differed from our DFT code's by a mean 0.004 eV (0.6% of their mean size), and by at most 0.03."], "outcome": "The top is a saddle that was converged on DFT's forces, with a negative curvature along its mode. DFT relaxations from its two sides gave the structures before and after it. Those could stop at 0.05 eV/Å, so either may be a shelf and no true minimum.", "top_above_the_reactants_eV": {"rev-vdW-DF2": 0.42, "r²SCAN+rVV10": 0.4, "optB88-vdW": 0.48, "RPBE": 0.38, "range": "0.10 eV, 24% of their mean size (0.08 eV without RPBE)"}, "reaction_energy_eV": {"rev-vdW-DF2": -0.08, "r²SCAN+rVV10": -0.19, "optB88-vdW": -0.07, "RPBE": -0.23, "range": "0.16 eV, 112% of their mean size (0.12 eV without RPBE)", "signs": "agree"}, "rates": {"about": "By transition-state theory, at kT/h over the highest in free energy of the top and the two sides, with no tunnelling, diffusion or count of equivalent paths. Where two fragments meet, a constant is per site, and is to be multiplied by both coverages. The adsorbate's atoms vibrate harmonically on a rigid slab, with imaginary modes and those under 50 cm⁻¹ raised to that, which understates the entropy of what is loosely bound.", "°C": [200, 300, 400], "forward": {"rev-vdW-DF2_zero_point_change_to_the_top_eV": -0.08, "rev-vdW-DF2_prefactor_over_the_top_at_300_°C_per_s": "2.4e+12", "log10_rate_constant_per_s": {"rev-vdW-DF2": [8.7, 9.4, 9.9], "r²SCAN+rVV10": [8.9, 9.6, 10.0], "optB88-vdW": [8.0, 8.8, 9.4], "RPBE": [9.2, 9.8, 10.2], "range": [1.2, 1.0, 0.8], "range_without_RPBE": [0.9, 0.8, 0.6]}}, "backward": {"rev-vdW-DF2_zero_point_change_to_the_top_eV": -0.08, "rev-vdW-DF2_prefactor_over_the_top_at_300_°C_per_s": "4.3e+12", "log10_rate_constant_per_s": {"rev-vdW-DF2": [8.1, 8.9, 9.5], "r²SCAN+rVV10": [7.1, 8.1, 8.8], "optB88-vdW": [7.6, 8.5, 9.1], "RPBE": [7.0, 8.0, 8.7], "range": [1.1, 0.9, 0.8], "range_without_RPBE": [1.0, 0.8, 0.7]}}}, "in_rev-vdW-DF2": {"apart": {"SiHN(C(CH3)(NCH(CH3)2))(CH(CH3)2)*": "N to 1 Si; Si to 1 Ni and 2 Si", "SiN(C(CH3)(NCH(CH3)2))(CH(CH3)2)*": "N to 1 Si; Si to 1 Ni and 2 Si", "H*": "H to 1 Si"}, "along_the_path": {"before": {"eV_against_the_top_on_the_structures_mesh": -0.38, "parting_Si18–H19_Å": 1.49, "bonded": "N to 1 Si; Si to 1 Ni and 2 Si"}, "top": {"eV_against_the_top_on_the_structures_mesh": 0.0, "parting_Si18–H19_Å": 1.95, "bonded": "N to 1 Si; Si to 1 Ni and 2 Si; H to 1 Si"}, "after": {"eV_against_the_top_on_the_structures_mesh": -0.55, "parting_Si18–H19_Å": 3.64, "bonded": "N to 1 Si; Si to 1 Ni and 2 Si; H to 1 Si"}}, "at_the_top": {"bonds_to_the_slab_Å": {"N6–Si(s)": [1.91], "Si18–Ni(s)": [2.32], "Si18–Si(s)": [2.34, 2.38], "H19–Si(s)": [1.74]}, "own_bonds_Å": {"C1–C5": 1.51, "C5–N6": 1.34, "N6–C7": 1.51, "C7–C9": 1.53, "C7–C13": 1.53, "C5–N17": 1.36, "N17–Si18": 1.81, "N17–C20": 1.51, "C20–C22": 1.53, "C20–C26": 1.53}, "bader_charge_e": -0.39, "bader_charges_e": {"C1": 0.03, "C5": 0.99, "N6": -1.33, "C7": 0.29, "C9": 0.02, "C13": 0.01, "N17": -1.39, "Si18": 0.87, "C20": 0.31, "C22": 0.01, "C26": 0.02}, "work_function_eV": {"clean": 4.74, "with_it": 3.4}, "d_band_centre_of_the_bonded_atoms_when_clean_eV": -2.66, "largest_move_of_a_slab_atom_Å": 0.25, "wavenumbers_cm-1": "739i 47 54 60 86 105 134 146 155 165 180 188 218 233 237 249 302 310 321 334 344 399 404 438 457 480 501 540 588 698 725 769 849 869 894 901 904 931 933 996 1004 1013 1066 1090 1111 1114 1117 1150 1162 1272 1292 1307 1342 1349 1353 1357 1364 1372 1375 1416 1425 1426 1431 1434 1443 1445 1450 1452 1469 1481 2891 2938 2942 2943 2949 2967 2992 3001 3004 3008 3010 3014 3017 3018 3024 3028 3166", "structure_Å": "C1 0.00 0.00 4.54; H2 0.96 0.48 4.68; H3 0.05 -1.00 4.99; H4 -0.75 0.59 5.09; C5 -0.39 -0.06 3.07; N6 0.53 0.15 2.13; C7 1.98 0.34 2.50; H8 2.48 0.35 1.52; C9 2.61 -0.84 3.25; H10 3.70 -0.80 3.09; H11 2.25 -1.79 2.82; H12 2.43 -0.85 4.33; C13 2.31 1.72 3.10; H14 3.39 1.88 3.01; H15 1.81 2.51 2.52; H16 2.04 1.84 4.15; N17 -1.70 -0.32 2.82; Si18 -2.67 -0.01 1.32; H19 -4.62 0.06 1.30; C20 -2.45 -1.10 3.88; H21 -2.14 -0.72 4.86; C22 -3.97 -0.92 3.82; H23 -4.26 0.14 3.81; H24 -4.39 -1.38 4.73; H25 -4.42 -1.42 2.96; C26 -2.07 -2.58 3.76; H27 -0.98 -2.73 3.81; H28 -2.42 -2.99 2.80; H29 -2.54 -3.16 4.58; Si(s) 0.45 0.06 0.22; Ni(s) -1.65 0.05 -0.76; Si(s) -2.81 2.03 0.10; Si(s) -2.85 -1.94 0.01; Si(s) -5.90 0.05 0.13"}}, "notes": ["Whatever has over nine atoms other than H is in a wider cell than the rest. Each energy is taken against its own cell's clean slab."], "run_times": ["a search for a fragment's poses with the learned potential PET-MAD (173 atoms): 2,605 s on 16 vCPUs (Intel Xeon).", "a search for a step's saddles with the learned potential PET-MAD (173 atoms): 2,783 s on 16 vCPUs (AMD EPYC).", "rev-vdW-DF2 search for a saddle and its ends in our DFT code, with the learned potential PET-MAD choosing the steps (173 atoms): 2,648 s on 16 vCPUs (Intel Xeon).", "rev-vdW-DF2 relaxation of a slab in our DFT code (144 atoms): 56 s on 16 vCPUs (AMD EPYC).", "rev-vdW-DF2 single point on a slab in our DFT code, with a search for lower electronic states, 3 runs (144 to 173 atoms): 43 to 576 s each on 16 vCPUs (AMD EPYC, Intel Xeon).", "r²SCAN+rVV10 single point on a slab in our DFT code, with a search for lower electronic states, 2 runs (144 to 173 atoms): 229 to 270 s each on 16 vCPUs (AMD EPYC).", "optB88-vdW single point on a slab in our DFT code, with a search for lower electronic states, 2 runs (144 to 173 atoms): 49 to 91 s each on 16 vCPUs (AMD EPYC, Intel Xeon).", "RPBE single point on a slab in our DFT code, with a search for lower electronic states, 2 runs (144 to 173 atoms): 35 to 73 s each on 16 vCPUs (AMD EPYC, Intel Xeon).", "searches for saddles and their ends with a learned potential, and not DFT (173 atoms): 39 s on one shared H100.", "rev-vdW-DF2 force constants of an adsorbate by finite differences in our DFT code, 5 runs (173 atoms): 1,049 to 1,851 s each on 16 vCPUs (AMD EPYC, Intel Xeon)."]}